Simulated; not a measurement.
{"formula": "Sc7Zr", "space_group": "Pmm2", "property": "electric field gradients and quadrupole couplings", "method": {"name": "r²SCAN", "program": "dft", "known_error": "In our tests on 74 crystals, none a known magnet or with a U, 83 quadrupole couplings lay typically 10% from the measured ones, but small ones can be far off, and in four salts with nearly degenerate d orbitals Fe's Mössbauer splittings were mostly 1.6 to 3 times too large."}, "notes": ["The gradients are for atoms at rest. Vzz is the tensor's principal value of largest size. A coupling is the size of eQVzz/h, for the isotope's tabulated quadrupole moment Q (Stone, IAEA, INDC(NDS)-0833, 2021). A site's number counts its element's sites in the structure's order.", "The gradients are those of the magnetic state, whose order, uneven filling of the orbitals or slight distortion can give a site a gradient or an asymmetry that the structure's symmetry forbids. Where it makes a site's atoms differ, the largest is given. An NQR line leaves out the hyperfine field of that order, which would split it.", "The remaining notes are on the crystal's structure and ground state.", "r²SCAN can give a metal moments that are too large, or that the real one lacks, and can choose the wrong order."], "caution": "Some of these results are doubtful; see the notes after them.", "values": {"sites": {"Sc1": {"Vzz_1e21_V_per_m2": -0.28, "asymmetry": 0.13, "Vzz_axis": "along b", "isotope": "45Sc", "quadrupole_coupling_size_MHz": 1.47, "highest_NQR_line_MHz": 0.315}, "Sc2": {"Vzz_1e21_V_per_m2": 2.82, "asymmetry": 0.56, "Vzz_axis": "along b", "isotope": "45Sc", "quadrupole_coupling_size_MHz": 15.0, "highest_NQR_line_MHz": 3.11}, "Sc3": {"Vzz_1e21_V_per_m2": -0.21, "asymmetry": 0.05, "Vzz_axis": "along b", "isotope": "45Sc", "quadrupole_coupling_size_MHz": 1.1, "highest_NQR_line_MHz": 0.237}, "Sc4": {"Vzz_1e21_V_per_m2": 0.55, "asymmetry": 0.7, "Vzz_axis": "at 20° to its shortest bond (to Sc)", "isotope": "45Sc", "quadrupole_coupling_size_MHz": 2.92, "highest_NQR_line_MHz": 0.594}, "Sc5": {"Vzz_1e21_V_per_m2": -0.69, "asymmetry": 0.29, "Vzz_axis": "at 32° to its shortest bond (to Zr)", "isotope": "45Sc", "quadrupole_coupling_size_MHz": 3.68, "highest_NQR_line_MHz": 0.783}, "Zr": {"Vzz_1e21_V_per_m2": 4.42, "asymmetry": 0.62, "isotope": "91Zr", "quadrupole_coupling_size_MHz": 18.8, "highest_NQR_line_MHz": 5.29}}}, "structure": {"cell": {"a": 3.284, "b": 10.538, "c": 5.709}, "sites": [["Sc", "1a", 0, 0, 0], ["Sc", "1b", 0, 0.5, 0.0045], ["Sc", "1c", 0.5, 0, 0.5015], ["Sc", "2g", 0, 0.2554, 0.3362], ["Sc", "2h", 0.5, 0.2551, 0.8311], ["Zr", "1d", 0.5, 0.5, 0.4985]], "relaxed_in": "r²SCAN", "starting_structure": "a guess, made by putting other elements into another crystal's structure, and relaxing or resizing it with learned potentials"}, "ground_state": {"method": "r²SCAN", "program": "dft", "energy_above_hull_meV_per_atom": 7, "magnetic_order": "ferromagnetic", "kind_of_order_is_decided_in_this_method": false}, "notes_on_the_results": {"notes": ["At Zr, a coarser mesh of k-points may change the gradient by up to a quarter, or by 0.04 × 10²¹ V/m² where it is small.", "The remaining notes are on the crystal's structure and ground state.", "The magnetic order is undecided, since the lowest states are too close to rank with confidence."]}, "run_times": {"this_property": ["r²SCAN single point with electric field gradients, 2 runs (8 atoms, spin-polarised): 55 s (896 k-points) and 2.1 min (2,052 k-points) on 16 vCPUs (AMD EPYC)."]}}